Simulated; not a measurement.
{"formula": "MgMoN2", "space_group": "P6_3/mmc", "property": "point defect", "of": {"defect": "Nb on Mo's site"}, "method": {"name": "HSE06 supercell at one k-point, with the atoms held where r²SCAN left them after a search in PBEsol, and corrected for its size", "program": "VASP 6.6.1, with our DFT code for the band gap and the permittivities, and pydefect 0.10.1 for the correction", "known_error": "Only two deep acceptors' levels were checked, which were 0.06 and 0.13 eV deeper than measured."}, "notes": ["Charges from +1 to −1 were calculated, in a supercell of 96 atoms whose images lie 10.1 Å apart. There, at one mean-value k-point, away from Γ, VASP relaxed seven defect structures with PBEsol, and then, with r²SCAN, the best at each charge that the defect held. A relaxation stops, often at its first step in the second functional, once it is predicted to gain under 4 meV more in the first or 8 meV in the second, and that gain is counted. One that runs out of steps may have up to 50 meV left. The size correction (after Kumagai and Oba) uses a static permittivity of 11.0 to 17.3 by axis.", "Where Nb has a partly filled d or f shell, its levels are less sure, since its structures and spins are r²SCAN's, and a hybrid too can misplace such a shell.", "Only the nearest neighbours are listed, so longer bonds may be left out.", "A shallow level's depth isn't the hybrid's own, since the model takes its mass and permittivity from the study in r²SCAN."], "caution": "Some of these results are doubtful; see the notes after them.", "values": {"host_band_gap_eV": 1.24, "stable_charges": [0, -1], "transition_levels": [{"charges": "0/-1", "above_valence_band_eV": 0.03, "below_conduction_band_eV": 1.22, "kind": "shallow acceptor"}]}, "structure": {"cell": {"a": 2.909, "c": 10.527}, "sites": [["Mg", "2a", 0, 0, 0], ["Mo", "2c", "1/3", "2/3", 0.25], ["N", "4f", "1/3", "2/3", 0.6275]], "relaxed_in": "r²SCAN", "starting_structure": "a measured one from the Crystallography Open Database"}, "ground_state": {"method": "r²SCAN", "program": "our DFT code", "energy_above_hull_meV_per_atom": 0, "magnetic_order": "none"}, "notes_on_the_results": {"notes": ["VASP then ran HSE06 on two of the defect's structures and on the perfect cell, with the atoms held. Those are the states that were stable in r²SCAN or might become so, and the hybrid hasn't tested any other charge. The valence-band top is the perfect cell's highest level, moved by r²SCAN's step from its k-point to the true top, and the gap of 1.2 eV is HSE06's by our DFT code.", "As the Fermi level rises through the gap, the defect's charge goes from 0 to −1. (0/−1) is shallow: no deeper state of its hole was found, and a hydrogen-like model with a calculated band mass of 0.43 free-electron masses binds it by roughly 0.026 eV. No positive state was found to be stable in the gap.", "Counting from the valence-band top, the study from r²SCAN's energies, in the same gap, has (0/−1) shallow, about 0.026 eV from the valence-band top by a hydrogen-like model.", "At a charge of −1, it has 6 N at 2.17 Å, where Mo had 6 N at 2.12 Å.", "In HSE06 some of the charge is in a band at a charge of 0, so that state is left out.", "These further numbers aren't settled. A state at a charge of 0 isn't counted, since some of the charge is in a band. If it is counted, then by HSE06's own states, at 0 and −1, (0/−1) lies 0.04 eV inside the valence band. The energy of so spread a hole depends on the cell. At its one k-point, the perfect crystal's highest filled level lies 0.52 eV below the valence-band top, and the hole gains up to 0.14 eV by exchange with itself.", "The remaining notes are on the crystal's structure and ground state.", "At its size, the gap in r²SCAN is typically 20 to 40% too narrow, by our tests, and can be under half the real one."]}, "run_times": {"this_property": ["Our DFT code, r²SCAN single point (8 atoms, 192 k-points): 4 s on 4 vCPUs (AMD EPYC).", "Our DFT code, HSE06 single point with band energies (8 atoms, 243 k-points, bands at 1 k-point): 13 s on 16 vCPUs (AMD EPYC).", "Our DFT code, HSE06 single point (8 atoms, 243 k-points): 11 s on 16 vCPUs (AMD EPYC).", "Our DFT code, r²SCAN single point with band energies (8 atoms, 300 k-points, bands at 4 k-points): 5 s on 4 vCPUs (AMD EPYC).", "Our DFT code, r²SCAN DFPT Γ-point phonons, permittivity and Born charges with their ground state (8 atoms, 243 k-points, 243-point k-mesh for the density and further k-points of its own for the field's response): 12 s on 16 vCPUs (AMD EPYC).", "pydefect, finite-size charge corrections, 7 runs: 2 to 3 s each on 4 vCPUs, summing to 16 s.", "Its runs, timed or not, include those on the perfect crystal, and the semilocal search for the defect's structures."]}}